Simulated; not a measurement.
{"molecule": "Co(CO)(NO)(SMe2)", "what": "How carbonyl(dimethyl sulfide)(nitrosyl)cobalt ionises, takes up an electron and breaks into ions, in the gas", "formula": "C3H6CoNO2S", "ligands": {"CO": "carbonyl", "NO": "nitrosyl", "SMe2": "dimethyl sulfide"}, "about": "Each species is calculated as one molecule in vacuum, in its lowest form found. Molecules are chosen to fill series, and some have never been made.", "series": ["The ions of Co(CO)(NO)L (L neutral), in the gas", "Ions by the loss of CO from Co(CO)(NO)L (L neutral), in the gas", "Ions by the loss of NO from Co(CO)(NO)L (L neutral), in the gas", "Ions by the loss of L from Co(CO)(NO)L (L neutral), in the gas"], "method": {"program": "PySCF 2.15.1, with density fitting. Our own code converges most of its orbitals, by direct minimisation, moves the atoms, and does some of its sums in a faster order.", "structures": "Relaxed in ωB97X-D3(BJ) and def2-TZVP (def2-SVP on C and H past 12 atoms), with core potentials beyond Kr, and with diffuse s and p functions for an anion. Differences of its forces gave the harmonic vibrations. Hirshfeld's charges and spins rest on spherical, spin-restricted Hartree–Fock atoms in their ground configurations, with fractional fillings.", "search": "A neutral's shapes, conformers and spins were searched with the learned potential OrbMol-v2, and then with DFT. Each ion was relaxed in its likely spins, first in def2-SVP, from the neutral's structure, from forms that the potential proposed and, with up to 8 atoms, from stretched and bent ones. It's the lowest form that any start reached, even if its bonds changed. Other isomers weren't searched for, and may lie lower. A second search for Co(CO)(NO)(SMe2)⁻ started with a neutral ligand pulled off. DFT then also relaxed Co(CO)(NO)(SMe2)⁻, Co(NO)(SMe2)⁻ and Co(CO)(SMe2)⁻ from the potential's forms with an S–C bond of the dimethyl sulfide broken. No neutral had such a start, so an affinity to one of those forms includes the energy of its change of bonds. Whatever its spin, such a further form is given only if, with the shared terms, it's over 0.05 eV below the first in ωB97M-V, and below it in another functional too, or if the first search gave no form.", "energies": "Differences of single points on those structures, with all electrons and scalar relativity (X2C), in x2c-TZVPPall with diffuse s, p and d functions (on H, x2c-TZVPall with a diffuse s). Each electronic state is the lowest found in ωB97X-D3(BJ), and the other methods start from it. Open shells are unrestricted, and so is a singlet where that was found to lower it. The main method is ωB97M-V, whose VV10 term is added after convergence, and B2GP-PLYP is a double hybrid. Each species has the spin that is lowest in ωB97M-V, unless all three other functionals put another lower. PBE0, and r²SCAN more so, tend to spread a hole or an extra electron too widely, which makes such ions too stable. An anion counts only if it holds its electron, in ωB97M-V and at its own structure, since the energy of one that doesn't depends on the basis.", "shared_terms": "Every method's value includes the same spin–orbit shift, from two-component X2C with Boettger's screening, in a split-valence basis, with 30% exact and 70% non-collinear Slater exchange, whose spin part is scaled where a transition metal's spin would otherwise change. In tests that scaling itself lowered a state by up to 0.14 eV (2% of an ionisation energy), and which states had it isn't recorded. The shift can also miss much of a degenerate level's lowering, which matters most in small radicals of heavy metals. Adiabatic values and thresholds are for 0 K, with the same unscaled zero-point energies. Vertical ones have none. An affinity is positive where the anion lies below the neutral.", "neutrals_whose_search_was_refined_in_PBE0-D3(BJ)_in_dft": ["Co(CO)(NO)(SMe2)", "CO", "NO", "Me2S"]}, "checks_against_measurements": ["On 24 measured vertical ionisation energies of transition metals' compounds (d⁰ and d¹⁰ halides and oxides, metallocenes and two carbonyls), ωB97M-V is off by a mean of 0.22 eV (2.3%), which passes the limit of 5% that was set beforehand, as do its trends. It had no case like this one, so this counts as unchecked.", "On 23 measured adiabatic ionisation energies of transition metals' compounds (small oxides, carbonyls, Cp compounds and three monofluorides), ωB97M-V is off by a mean of 0.22 eV (2.9%), which passes the limit of 5% that was set beforehand, as do its trends. It had no case like this one, so this counts as unchecked.", "On 36 measured adiabatic electron affinities of transition metals' compounds (mostly oxides and carbonyls, with only two halides), ωB97M-V is off by a mean of 0.20 eV (9.8%), which passes the limit of 12% that was set beforehand, as do its trends. It had no case like this one, so this counts as unchecked.", "On 14 measured vertical detachment energies (two thirds of them of metal halides' closed-shell anions), ωB97M-V is off by a mean of 0.13 eV (2.7%), but that is too few to judge. It gave no value for 1 more. Its mean signed error is -2.0%, and its largest is 0.22 eV. Its differences between related molecules are 17% off, and 5 of the 5 that are clearly not zero have the right sign. The other methods' mean errors are PBE0-D3(BJ) 11.1% on 14, r²SCAN-D4 15.0% on 14, B2GP-PLYP-D3(BJ) 5.4% on 14, CCSD(T) 1.2% on 14.", "On 16 measured thresholds of dissociative ionisation (of halomethanes, three hydrides and three carbonyls), ωB97M-V is off by a mean of 0.25 eV (2.1%), which passes the limit of 3% that was set beforehand, as do its trends. It had no case like this one, so this counts as unchecked.", "Vertical affinities and the other thresholds have no check of their own."], "check_of_the_search": "120 of these molecules, of up to 25 atoms, were drawn at random and calculated again from other starts, with twice the search. Of 63 main-group ones, 59 kept their ionisation energies and adiabatic affinity within 0.05 eV (about 0.5% of an ionisation energy), and in 1 a value changed by over 0.2 eV or only one search found the ion. Of 57 with a transition metal, 54 kept their ionisation energies and adiabatic affinity within 0.05 eV (about 0.5% of an ionisation energy), and in none a value changed by over 0.2 eV or only one search found the ion.", "check_in_a_second_code": "Psi4 1.11 repeated ωB97M-V's single points for 56 small molecules drawn at random, from its own first guess and with no search for the electronic state. Of 99 adiabatic ionisation energies and affinities, 88 agree within 0.02 eV (about 0.2% of an ionisation energy, or 1% of an affinity), and 9 differ by over 0.1 eV. In 8 of those Psi4's total energies are the higher, as they would be if it stopped in a higher state. The median difference is 0.3 meV. ", "doubts": ["Some of these results are doubtful; see the notes after them."], "ionisation": {"vertical_ionisation_energy": {"eV": {"ωB97M-V": 6.8, "PBE0-D3(BJ)": 6.83, "r²SCAN-D4": 6.96, "B2GP-PLYP-D3(BJ)": 7.54}, "agreement": "They agree on its sign, and span 0.74 eV (11% of ωB97M-V's).", "of_which_eV": {"spin–orbit": 0.0}}, "adiabatic_ionisation_energy": {"eV": {"ωB97M-V": 6.48, "PBE0-D3(BJ)": 6.61, "r²SCAN-D4": 6.93, "B2GP-PLYP-D3(BJ)": 7.38}, "agreement": "They agree on its sign, and span 0.90 eV (14% of ωB97M-V's).", "of_which_eV": {"zero-point": 0.0, "spin–orbit": 0.0}}, "the_ion's_relaxation_from_the_neutral's_structure_in_ωB97M-V_eV": -0.32, "the_orbital_that_is_emptied_in_ωB97M-V": {"percent_on": {"Co 3d": 91, "Co 4s": 6}, "rms_radius_Å": 0.9, "note": "One of the two states is a broken-symmetry singlet, which can make this orbital too local.", "without_that_electron_it_is_a": "doublet"}}, "attachment": {"vertical_electron_affinity": {"eV": {"ωB97M-V": 0.26, "PBE0-D3(BJ)": 0.38, "r²SCAN-D4": 0.67, "B2GP-PLYP-D3(BJ)": 0.07}, "agreement": "They agree on its sign, and span 0.60 eV (231% of ωB97M-V's).", "of_which_eV": {"spin–orbit": 0.0}}, "adiabatic_electron_affinity": {"the_ion_is": "rearranged", "eV": {"ωB97M-V": 1.66, "PBE0-D3(BJ)": 1.63, "r²SCAN-D4": 1.78, "B2GP-PLYP-D3(BJ)": 1.0}, "agreement": "They agree on its sign, and span 0.78 eV (47% of ωB97M-V's).", "of_which_eV": {"zero-point": 0.15, "spin–orbit": 0.0}}, "anion's_vertical_detachment_energy": {"the_ion_is": "rearranged", "eV": {"ωB97M-V": 3.04, "PBE0-D3(BJ)": 2.86, "r²SCAN-D4": 2.59, "B2GP-PLYP-D3(BJ)": 3.1}, "agreement": "They agree on its sign, and span 0.51 eV (17% of ωB97M-V's).", "of_which_eV": {"spin–orbit": 0.0}}, "the_ion's_relaxation_from_the_neutral's_structure_in_ωB97M-V_eV": -1.25, "the_extra_electron's_orbital_in_the_relaxed_anion_in_ωB97M-V": {"percent_on": {"C 2p": 37, "S 3p": 27, "Co 3d": 20, "C 2s": 7}, "rms_radius_Å": 2.1, "note": "One of the two states is a broken-symmetry singlet, which can make this orbital too local.", "without_that_electron_it_is_a": "singlet"}, "notes": ["Co(CO)(NO)(SMe2)⁻ has 1 stretched or broken C–S bond (3.65 Å) and 1 new Co–C contact at a bonding distance (2.05 Å).", "A spectrum is unlikely to show the adiabatic value, since that form is so unlike the neutral, and a barrier may lie between them.", "In ωB97M-V a doublet form of Co(CO)(NO)(SMe2)⁻ with its dimethyl sulfide whole, in loosely held pieces, lies 1.04 eV higher at 0 K, and gives an affinity of 0.62 eV. In the search's def2-SVP, the lowest form with the neutral's bonds is a doublet 1.4 eV above the lowest of all, and may not be a minimum."]}, "breaking": {"a_threshold_is": "The least energy that an electron has to bring, for two parts at rest in their lowest forms. An ion can appear later than that, since no barrier or rate of breaking is calculated, and attachment happens only at the molecule's resonances, which aren't calculated either. A negative threshold means that the step gives out energy. To break a bond into neutrals or an ion pair, an electron usually has to excite the molecule first, which can take several eV more than the energy given. Only the breaks that are listed were calculated, and another, such as one within a ligand or the loss of H2 or HX, may need less.", "breaks": [{"parts": [{"species": "Co(NO)(SMe2)", "name": "(dimethyl sulfide)(nitrosyl)cobalt", "spins": {"Co(NO)(SMe2)": "singlet", "Co(NO)(SMe2)⁺": "doublet", "Co(NO)(SMe2)⁻": "doublet"}, "in_ωB97M-V_eV": {"adiabatic ionisation energy": 6.06, "adiabatic electron affinity, to Co(NO)(SMe2)⁻ (rearranged)": 2.56}, "notes": ["Co(NO)(SMe2)⁻ has 1 stretched or broken S–C bond (3.56 Å) and 1 new Co–C contact at a bonding distance (2.03 Å).", "In ωB97M-V a doublet form of Co(NO)(SMe2)⁻ with its dimethyl sulfide whole lies 2.51 eV higher at 0 K, and gives an affinity of 0.05 eV."]}, {"species": "CO", "name": "carbon monoxide", "spins": {"CO": "singlet", "CO⁺": "doublet"}, "in_ωB97M-V_eV": {"adiabatic ionisation energy": 14.21}, "notes": ["No form of CO⁻ was found that holds its electron and lies less than 1 eV above CO, in ωB97X-D3(BJ) and without zero-point energy."]}], "thresholds": [{"bond dissociation energy at 0 K": "Co(CO)(NO)(SMe2) → Co(NO)(SMe2) + CO", "eV": {"ωB97M-V": 1.29, "PBE0-D3(BJ)": 1.66, "r²SCAN-D4": 2.18, "B2GP-PLYP-D3(BJ)": 1.64}, "agreement": "They agree on its sign, and span 0.89 eV (69% of ωB97M-V's).", "of_which_eV": {"zero-point": -0.1, "spin–orbit": 0.0}}, {"dissociative ionisation": "e⁻ + Co(CO)(NO)(SMe2) → Co(NO)(SMe2)⁺ + CO + 2 e⁻", "eV": {"ωB97M-V": 7.35, "PBE0-D3(BJ)": 7.69, "r²SCAN-D4": 8.28, "B2GP-PLYP-D3(BJ)": 8.25}, "agreement": "They agree on its sign, and span 0.93 eV (13% of ωB97M-V's).", "of_which_eV": {"zero-point": -0.08, "spin–orbit": -0.01}, "dissociation_energy_of_Co(CO)(NO)(SMe2)⁺_into_these_in_ωB97M-V_eV": 0.87}, {"dissociative ionisation": "e⁻ + Co(CO)(NO)(SMe2) → Co(NO)(SMe2) + CO⁺ + 2 e⁻", "eV": {"ωB97M-V": 15.51, "PBE0-D3(BJ)": 15.63, "r²SCAN-D4": 16.01, "B2GP-PLYP-D3(BJ)": 15.67}, "agreement": "They agree on its sign, and span 0.50 eV (3% of ωB97M-V's).", "of_which_eV": {"zero-point": -0.09, "spin–orbit": 0.0}, "dissociation_energy_of_Co(CO)(NO)(SMe2)⁺_into_these_in_ωB97M-V_eV": 9.02}, {"dissociative attachment": "e⁻ + Co(CO)(NO)(SMe2) → Co(NO)(SMe2)⁻ (rearranged) + CO", "eV": {"ωB97M-V": -1.27, "PBE0-D3(BJ)": -0.88, "r²SCAN-D4": -0.47, "B2GP-PLYP-D3(BJ)": -0.48}, "agreement": "They agree on its sign, and span 0.80 eV (63% of ωB97M-V's).", "of_which_eV": {"zero-point": -0.23, "spin–orbit": 0.0}, "dissociation_energy_of_Co(CO)(NO)(SMe2)⁻_into_these_in_ωB97M-V_eV": 0.39}, {"ion pair": "e⁻ + Co(CO)(NO)(SMe2) → Co(NO)(SMe2)⁻ (rearranged) + CO⁺ + e⁻", "eV": {"ωB97M-V": 12.94, "PBE0-D3(BJ)": 13.1, "r²SCAN-D4": 13.37, "B2GP-PLYP-D3(BJ)": 13.55}, "agreement": "They agree on its sign, and span 0.61 eV (5% of ωB97M-V's).", "of_which_eV": {"zero-point": -0.22, "spin–orbit": 0.0}}]}, {"parts": [{"species": "Co(CO)(SMe2)", "name": "carbonyl(dimethyl sulfide)cobalt", "spins": {"Co(CO)(SMe2)": "doublet", "Co(CO)(SMe2)⁺": "triplet", "Co(CO)(SMe2)⁻": "triplet"}, "in_ωB97M-V_eV": {"adiabatic ionisation energy": 5.63, "adiabatic electron affinity, to Co(CO)(SMe2)⁻ (rearranged)": 2.33}, "notes": ["Co(CO)(SMe2)⁻ has 1 stretched or broken C–S bond (4.01 Å) and 1 new Co–C contact at a bonding distance (2.05 Å).", "From starts with its ligands whole, no low form of Co(CO)(SMe2)⁻ was found that holds its electron."]}, {"species": "NO", "name": "nitric oxide", "spins": {"NO": "doublet", "NO⁺": "singlet", "NO⁻": "triplet"}, "in_ωB97M-V_eV": {"adiabatic ionisation energy": 9.35, "adiabatic electron affinity": 0.11}}], "thresholds": [{"bond dissociation energy at 0 K": "Co(CO)(NO)(SMe2) → Co(CO)(SMe2) + NO", "eV": {"ωB97M-V": 1.7, "PBE0-D3(BJ)": 1.97, "r²SCAN-D4": 2.5, "B2GP-PLYP-D3(BJ)": 2.26}, "agreement": "They agree on its sign, and span 0.80 eV (47% of ωB97M-V's).", "of_which_eV": {"zero-point": -0.06, "spin–orbit": -0.01}}, {"dissociative ionisation": "e⁻ + Co(CO)(NO)(SMe2) → Co(CO)(SMe2)⁺ + NO + 2 e⁻", "eV": {"ωB97M-V": 7.33, "PBE0-D3(BJ)": 7.68, "r²SCAN-D4": 8.63, "B2GP-PLYP-D3(BJ)": 7.4}, "agreement": "They agree on its sign, and span 1.30 eV (18% of ωB97M-V's).", "of_which_eV": {"zero-point": -0.06, "spin–orbit": -0.01}, "dissociation_energy_of_Co(CO)(NO)(SMe2)⁺_into_these_in_ωB97M-V_eV": 0.85}, {"dissociative ionisation": "e⁻ + Co(CO)(NO)(SMe2) → Co(CO)(SMe2) + NO⁺ + 2 e⁻", "eV": {"ωB97M-V": 11.05, "PBE0-D3(BJ)": 11.55, "r²SCAN-D4": 12.09, "B2GP-PLYP-D3(BJ)": 11.59}, "agreement": "They agree on its sign, and span 1.04 eV (9% of ωB97M-V's).", "of_which_eV": {"zero-point": -0.03, "spin–orbit": -0.01}, "dissociation_energy_of_Co(CO)(NO)(SMe2)⁺_into_these_in_ωB97M-V_eV": 4.57}, {"dissociative attachment": "e⁻ + Co(CO)(NO)(SMe2) → Co(CO)(SMe2)⁻ (rearranged) + NO", "eV": {"ωB97M-V": -0.63, "PBE0-D3(BJ)": -0.29, "r²SCAN-D4": 0.15, "B2GP-PLYP-D3(BJ)": -0.75}, "agreement": "They disagree on its sign, and span 0.90 eV (143% of ωB97M-V's).", "of_which_eV": {"zero-point": -0.23, "spin–orbit": 0.0}, "dissociation_energy_of_Co(CO)(NO)(SMe2)⁻_into_these_in_ωB97M-V_eV": 1.03}, {"dissociative attachment": "e⁻ + Co(CO)(NO)(SMe2) → Co(CO)(SMe2) + NO⁻", "eV": {"ωB97M-V": 1.59, "PBE0-D3(BJ)": 1.77, "r²SCAN-D4": 2.2, "B2GP-PLYP-D3(BJ)": 2.19}, "agreement": "They agree on its sign, and span 0.61 eV (38% of ωB97M-V's).", "of_which_eV": {"zero-point": -0.1, "spin–orbit": -0.01}, "dissociation_energy_of_Co(CO)(NO)(SMe2)⁻_into_these_in_ωB97M-V_eV": 3.25}, {"ion pair": "e⁻ + Co(CO)(NO)(SMe2) → Co(CO)(SMe2)⁺ + NO⁻ + e⁻", "eV": {"ωB97M-V": 7.22, "PBE0-D3(BJ)": 7.48, "r²SCAN-D4": 8.33, "B2GP-PLYP-D3(BJ)": 7.34}, "agreement": "They agree on its sign, and span 1.11 eV (15% of ωB97M-V's).", "of_which_eV": {"zero-point": -0.09, "spin–orbit": 0.0}}]}, {"parts": [{"species": "Co(CO)(NO)", "name": "carbonyl(nitrosyl)cobalt", "spins": {"Co(CO)(NO)": "singlet", "Co(CO)(NO)⁺": "doublet", "Co(CO)(NO)⁻": "doublet"}, "in_ωB97M-V_eV": {"adiabatic ionisation energy": 7.19, "adiabatic electron affinity": 1.51}}, {"species": "Me2S", "name": "dimethyl sulfide", "spins": {"Me2S": "singlet", "Me2S⁺": "doublet"}, "in_ωB97M-V_eV": {"adiabatic ionisation energy": 8.57}, "notes": ["No form of Me2S⁻ was found that holds its electron and lies less than 1 eV above Me2S, in ωB97X-D3(BJ) and without zero-point energy."]}], "thresholds": [{"bond dissociation energy at 0 K": "Co(CO)(NO)(SMe2) → Co(CO)(NO) + Me2S", "eV": {"ωB97M-V": 1.17, "PBE0-D3(BJ)": 1.26, "r²SCAN-D4": 1.5, "B2GP-PLYP-D3(BJ)": 1.36}, "agreement": "They agree on its sign, and span 0.33 eV (28% of ωB97M-V's).", "of_which_eV": {"zero-point": -0.06, "spin–orbit": 0.0}}, {"dissociative ionisation": "e⁻ + Co(CO)(NO)(SMe2) → Co(CO)(NO)⁺ + Me2S + 2 e⁻", "eV": {"ωB97M-V": 8.36, "PBE0-D3(BJ)": 8.71, "r²SCAN-D4": 9.31, "B2GP-PLYP-D3(BJ)": 8.55}, "agreement": "They agree on its sign, and span 0.95 eV (11% of ωB97M-V's).", "of_which_eV": {"zero-point": -0.07, "spin–orbit": 0.0}, "dissociation_energy_of_Co(CO)(NO)(SMe2)⁺_into_these_in_ωB97M-V_eV": 1.88}, {"dissociative ionisation": "e⁻ + Co(CO)(NO)(SMe2) → Co(CO)(NO) + Me2S⁺ + 2 e⁻", "eV": {"ωB97M-V": 9.74, "PBE0-D3(BJ)": 9.7, "r²SCAN-D4": 9.88, "B2GP-PLYP-D3(BJ)": 9.88}, "agreement": "They agree on its sign, and span 0.18 eV (2% of ωB97M-V's).", "of_which_eV": {"zero-point": -0.1, "spin–orbit": 0.0}, "dissociation_energy_of_Co(CO)(NO)(SMe2)⁺_into_these_in_ωB97M-V_eV": 3.25}, {"dissociative attachment": "e⁻ + Co(CO)(NO)(SMe2) → Co(CO)(NO)⁻ + Me2S", "eV": {"ωB97M-V": -0.34, "PBE0-D3(BJ)": -0.27, "r²SCAN-D4": -0.04, "B2GP-PLYP-D3(BJ)": 0.03}, "agreement": "They leave its sign open, as one is within 0.05 eV of zero, and span 0.37 eV (109% of ωB97M-V's).", "of_which_eV": {"zero-point": -0.07, "spin–orbit": -0.01}, "dissociation_energy_of_Co(CO)(NO)(SMe2)⁻_into_these_in_ωB97M-V_eV": 1.32}, {"ion pair": "e⁻ + Co(CO)(NO)(SMe2) → Co(CO)(NO)⁻ + Me2S⁺ + e⁻", "eV": {"ωB97M-V": 8.23, "PBE0-D3(BJ)": 8.17, "r²SCAN-D4": 8.34, "B2GP-PLYP-D3(BJ)": 8.55}, "agreement": "They agree on its sign, and span 0.38 eV (5% of ωB97M-V's).", "of_which_eV": {"zero-point": -0.11, "spin–orbit": -0.01}}]}], "notes": ["In ωB97M-V the lowest dissociative ionisation here is e⁻ + Co(CO)(NO)(SMe2) → Co(CO)(SMe2)⁺ + NO + 2 e⁻, at 7.33 eV. Another is lower in r²SCAN-D4.", "In ωB97M-V the lowest dissociative attachment here is e⁻ + Co(CO)(NO)(SMe2) → Co(NO)(SMe2)⁻ (rearranged) + CO, at -1.27 eV. Another is lower in B2GP-PLYP-D3(BJ).", "Of the thresholds given, the lowest whose ion keeps its own bonds is e⁻ + Co(CO)(NO)(SMe2) → Co(CO)(NO)⁻ + Me2S, at -0.34 eV."]}, "structures": [{"species": "Co(CO)(NO)(SMe2)", "spin": "singlet", "⟨S²⟩_in_ωB97M-V": 1.28, "in_ωB97X-D3(BJ)": {"parts": [{"part": "Co", "count": 1, "Hirshfeld_charge_e": 0.02, "Hirshfeld_spin": 1.36}, {"part": "CO", "count": 1, "distances_Å": {"Co–C": 1.802}, "Hirshfeld_charge_e": -0.05, "Hirshfeld_spin": -0.1}, {"part": "NO", "count": 1, "distances_Å": {"Co–N": 1.71}, "Hirshfeld_charge_e": -0.24, "Hirshfeld_spin": -1.29}, {"part": "SMe2", "count": 1, "distances_Å": {"Co–S": 2.27}, "Hirshfeld_charge_e": 0.27, "Hirshfeld_spin": 0.03}], "angles_degrees": {"C–Co–N": [124], "C–Co–S": [109], "N–Co–S": [124]}, "zero_point_energy_eV": 2.532, "atoms_Å": "Co 0.000 0.000 0.000; C -1.035 0.760 -1.264; O -1.778 1.205 -2.013; N -0.551 -0.375 1.574; O -1.021 -0.657 2.620; C 1.322 -1.646 -2.567; S 1.807 -0.964 -0.979; C 2.139 -2.470 -0.060; H 2.160 -2.203 -3.010; H 1.062 -0.800 -3.217; H 0.446 -2.300 -2.456; H 2.975 -3.017 -0.517; H 1.240 -3.101 -0.021; H 2.409 -2.169 0.961"}}, {"species": "Co(CO)(NO)(SMe2)⁺", "spin": "doublet", "⟨S²⟩_in_ωB97M-V": 1.48, "starts_relaxed": {"by the learned potential": 24, "by DFT": 3}, "in_ωB97X-D3(BJ)": {"parts": [{"part": "Co", "count": 1, "Hirshfeld_charge_e": 0.26, "Hirshfeld_spin": 1.81}, {"part": "CO", "count": 1, "distances_Å": {"Co–C": 1.944}, "Hirshfeld_charge_e": 0.19, "Hirshfeld_spin": 0.0}, {"part": "NO", "count": 1, "distances_Å": {"Co–N": 1.758}, "Hirshfeld_charge_e": 0.15, "Hirshfeld_spin": -0.84}, {"part": "SMe2", "count": 1, "distances_Å": {"Co–S": 2.29}, "Hirshfeld_charge_e": 0.41, "Hirshfeld_spin": 0.03}], "angles_degrees": {"C–Co–N": [124], "C–Co–S": [102], "N–Co–S": [134]}, "zero_point_energy_eV": 2.532, "atoms_Å": "Co 0.000 0.000 0.000; C -0.932 0.912 -1.442; O -1.472 1.439 -2.275; N -0.578 -0.040 1.660; O -1.084 0.034 2.673; C 1.498 -1.412 -2.655; S 1.906 -0.717 -1.048; C 2.538 -2.155 -0.173; H 2.421 -1.791 -3.116; H 1.100 -0.600 -3.278; H 0.760 -2.220 -2.567; H 3.455 -2.496 -0.673; H 1.795 -2.962 -0.147; H 2.784 -1.835 0.848"}}, {"species": "Co(CO)(NO)(SMe2)⁻", "spin": "doublet", "⟨S²⟩_in_ωB97M-V": 2.01, "spins_relaxed": ["doublet", "quartet", "sextet"], "starts_relaxed": {"by the learned potential": 24, "by DFT": 15}, "in_ωB97X-D3(BJ)": {"parts": [{"part": "Co", "count": 1, "Hirshfeld_charge_e": 0.11, "Hirshfeld_spin": 2.08}, {"part": "CO", "count": 1, "distances_Å": {"Co–C": 1.864}, "Hirshfeld_charge_e": -0.05, "Hirshfeld_spin": 0.01}, {"part": "NO", "count": 1, "distances_Å": {"Co–N": 1.775}, "Hirshfeld_charge_e": -0.32, "Hirshfeld_spin": -1.34}, {"part": "SMe2", "count": 1, "distances_Å": {"Co–S": 2.287}, "Hirshfeld_charge_e": -0.74, "Hirshfeld_spin": 0.26}], "angles_degrees": {"C–Co–N": [108], "C–Co–S": [103], "N–Co–S": [120]}, "zero_point_energy_eV": 2.381, "atoms_Å": "Co 0.000 0.000 0.000; C -1.199 -0.433 -1.361; O -1.903 -0.909 -2.129; N -0.735 1.263 1.008; O -1.664 1.993 1.184; C -0.107 -1.874 0.834; S 1.938 0.420 -1.139; C 1.791 -0.610 -2.624; H -1.129 -2.224 1.069; H 0.479 -1.881 1.773; H 0.353 -2.609 0.147; H 2.739 -0.590 -3.187; H 0.994 -0.247 -3.294; H 1.571 -1.658 -2.366"}}], "notes_on_the_results": {"doubts": ["ωB97M-V lies 0.50 eV outside the other functionals' range for e⁻ + Co(CO)(NO)(SMe2) → Co(CO)(SMe2) + NO⁺ + 2 e⁻ (and over 0.3 eV for 3 more thresholds), so the main value is unsure. In smaller compounds of transition metals where it did so, CCSD(T) usually lay towards the others.", "The double hybrid lies 0.63 eV outside the other functionals' range for the adiabatic electron affinity. Either side may be wrong, as where one determinant describes a species badly.", "In ωB97M-V, Co(CO)(NO)(SMe2) is a mixture of spins (⟨S²⟩ is 1.28, against 0.00 for a pure singlet), and no energy is corrected for that.", "In ωB97M-V, Co(CO)(NO)(SMe2)⁺ is a mixture of spins (⟨S²⟩ is 1.48, against 0.75 for a pure doublet), and no energy is corrected for that.", "In B2GP-PLYP-D3(BJ), Co(CO)(NO)(SMe2)⁺ slid away from the electronic state that it started in.", "In ωB97M-V, Co(CO)(NO)(SMe2)⁻ is a mixture of spins (⟨S²⟩ is 2.01, against 0.75 for a pure doublet), and no energy is corrected for that.", "In ωB97M-V, Co(NO)(SMe2) is a mixture of spins (⟨S²⟩ is 1.63, against 0.00 for a pure singlet), and no energy is corrected for that.", "The methods disagree on the spin of Co(NO)(SMe2)⁺: the quartet is lower in B2GP-PLYP-D3(BJ), by up to 0.44 eV. The relaxed Co(NO)(SMe2)⁺ is taken as the doublet in every method.", "In ωB97M-V, Co(NO)(SMe2)⁺ is a mixture of spins (⟨S²⟩ is 1.62, against 0.75 for a pure doublet), and no energy is corrected for that.", "In ωB97M-V, Co(NO)(SMe2)⁻ is a mixture of spins (⟨S²⟩ is 2.10, against 0.75 for a pure doublet), and no energy is corrected for that.", "In the reference determinant of B2GP-PLYP-D3(BJ), Co(CO)(SMe2) is a mixture of spins (⟨S²⟩ is 1.55, against 0.75 for a pure doublet), which makes B2GP-PLYP-D3(BJ) less sure.", "In B2GP-PLYP-D3(BJ), Co(CO)(SMe2) slid away from the electronic state that it started in.", "In the reference determinant of B2GP-PLYP-D3(BJ), Co(CO)(SMe2)⁻ is a mixture of spins (⟨S²⟩ is 2.21, against 2.00 for a pure triplet), which makes B2GP-PLYP-D3(BJ) less sure.", "In ωB97M-V, Co(CO)(NO) is a mixture of spins (⟨S²⟩ is 1.46, against 0.00 for a pure singlet), and no energy is corrected for that.", "In ωB97M-V, Co(CO)(NO)⁺ is a mixture of spins (⟨S²⟩ is 1.59, against 0.75 for a pure doublet), and no energy is corrected for that.", "In ωB97M-V, Co(CO)(NO)⁻ is a mixture of spins (⟨S²⟩ is 2.07, against 0.75 for a pure doublet), and no energy is corrected for that.", "In ωB97M-V, Co(CO)(NO)(SMe2)⁺ at the neutral's structure is a mixture of spins (⟨S²⟩ is 1.45, against 0.75 for a pure doublet), and no energy is corrected for that.", "In B2GP-PLYP-D3(BJ), Co(CO)(NO)(SMe2)⁺ at the neutral's structure slid away from the electronic state that it started in.", "In ωB97M-V, Co(CO)(NO)(SMe2)⁻ at the neutral's structure is a mixture of spins (⟨S²⟩ is 1.56, against 0.75 for a pure doublet), and no energy is corrected for that.", "In ωB97M-V, Co(CO)(NO)(SMe2) at the anion's structure is a mixture of spins (⟨S²⟩ is 1.49, against 0.00 for a pure singlet), and no energy is corrected for that."]}, "run_times": ["ωB97X-D3(BJ) relaxations of a neutral species, with its vibrations, and its single points in four functionals and with spin–orbit coupling, and its ions at that structure, its Hartree–Fock orbitals and its dipole in small fields, in PySCF, 3 runs (12 to 14 atoms): 1,667 to 2,002 s each on 8 vCPUs (AMD EPYC, Intel Xeon).", "search over the ions' shapes, conformers and spins, with the learned potential OrbMol-v2, 5 runs (5 to 14 atoms): 32 to 38 s each on 4 vCPUs (AMD EPYC, Intel Xeon).", "ωB97X-D3(BJ) relaxations of a cation, with its vibrations, and its single points in four functionals and with spin–orbit coupling, in PySCF, 3 runs (12 to 14 atoms): 1,355 to 2,127 s each on 8 vCPUs (AMD EPYC).", "ωB97X-D3(BJ) relaxations of an anion, with its vibrations, and its single points in four functionals and with spin–orbit coupling, in PySCF, 4 runs (12 to 14 atoms): 1,501 to 3,404 s each on 8 vCPUs (AMD EPYC, Intel Xeon).", "ωB97X-D3(BJ) relaxations of an anion, with its vibrations, and its single points in four functionals and with spin–orbit coupling, in PySCF (14 atoms): 1,755 s on 16 vCPUs (AMD EPYC).", "search over shapes, conformers and spins, with the learned potential OrbMol-v2, 3 runs (5 to 12 atoms): 18 to 46 s each on 4 vCPUs (AMD EPYC).", "ωB97X-D3(BJ) relaxations of an anion, with its vibrations, and its single points in four functionals and with spin–orbit coupling, in PySCF, 4 runs (2 to 12 atoms): 55 to 4,845 s each on 4 vCPUs (AMD EPYC, Intel Xeon).", "ωB97X-D3(BJ) relaxations of a neutral species, with its vibrations, and its single points in four functionals and with spin–orbit coupling, and its ions at that structure, its Hartree–Fock orbitals and its dipole in small fields, in PySCF, 4 runs (2 to 9 atoms): 21 to 884 s each on 4 vCPUs (AMD EPYC).", "ωB97X-D3(BJ) relaxations of a cation, with its vibrations, and its single points in four functionals and with spin–orbit coupling, in PySCF, 4 runs (2 to 9 atoms): 20 to 1,340 s each on 4 vCPUs (AMD EPYC).", "ωB97X-D3(BJ) relaxations of an anion, in PySCF, 2 runs (2 to 9 atoms): 14 to 109 s each on 4 vCPUs (AMD EPYC).", "ωB97X-D3(BJ) relaxations of an anion, in PySCF (12 atoms): 2,522 s on 8 vCPUs (AMD EPYC).", "a repeat of two charges' ωB97M-V single points, for the orbital between them, in PySCF, 3 runs (14 atoms): 320 to 418 s each on 8 vCPUs (AMD EPYC, Intel Xeon)."]}